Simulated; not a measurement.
{"formula": "K2ThF6", "space_group": "P-62m", "property": "relaxed structure and formation energy", "method": {"name": "r²SCAN", "program": "our DFT code", "known_error": "On oxides and halides in our tests, it missed measured formation enthalpies by 0.07 eV per atom and volumes by 1% on average. Its competing phases and elements may have used any of our builds. Put on one zero, their energies agreed within 0.13 meV per atom in nine of ten, but about one magnetic run in fifty ended in another state."}, "notes": ["A learned potential took the relaxation's first steps, and DFT finished it. No distortion of lower symmetry was looked for, except any that an order of spins or orbitals brings, so the crystal may be unstable against one.", "The values with spin–orbit coupling rest on a further run, with no atom moved. All the others leave it out. In our tests on ThN and ThTe, the coupling raised the formation energy by 0.01 eV per atom in our DFT code, but by 0.06 and 0.03 in VASP.", "The hull is built from a list of measured and predicted phases of these elements, in the same method. Most of those were relaxed by a learned potential and then loosely by DFT, which in a few left the potential's cell as it was.", "In our tests the cohesive energies of Th to Cm missed by up to 1 eV per atom.", "A label such as F1 counts that element's sites, in the structure's order.", "The formation energy is relative to bcc K, fcc Th and F₂ molecules.", "Thorium has no stable isotope, so this crystal is radioactive.", "The gap of a halide in r²SCAN is typically 25 to 35% too narrow, by our tests."], "structure": {"cell": {"a": 6.56, "c": 3.819}, "sites": [["K", "2c", "1/3", "2/3", 0], ["Th", "1b", 0, 0, 0.5], ["F", "3f", 0.2298, 0, 0], ["F", "3g", 0.6506, 0, 0.5]], "relaxed_in": "r²SCAN", "before_relaxation": {"source": "a calculated one from the Materials Project", "space_group": "P-62m", "cell": {"a": 6.552, "c": 3.809}, "sites": [["K", "2c", "1/3", "2/3", 0], ["Th", "1b", 0, 0, 0.5], ["F", "3f", 0.2302, 0, 0], ["F", "3g", 0.6495, 0, 0.5]]}}, "values": {"formation_energy_eV_per_atom": -3.894, "energy_above_hull_meV_per_atom": 0, "cohesive_energy_eV_per_atom": 5.33, "band_gap_eV": 7.25, "gap_is_direct": false, "least_direct_gap_eV": 7.31, "density_g_per_cm3": 4.95, "volume_Å3_per_atom": 15.81, "magnetic_order": "none", "formation_energy_with_spin_orbit_eV_per_atom": -3.894, "band_gap_with_spin_orbit_eV": 7.17, "least_direct_gap_with_spin_orbit_eV": 7.26, "dimensions_of_bonding": 3, "is_polar": false, "nearest_neighbours_Å": {"Th–F": 2.29, "K–F": 2.59}, "neighbours": {"K": "9 F (3 at 2.59 and 6 at 2.86 Å)", "Th": "9 F (3 at 2.29 and 6 at 2.43 Å)", "F1": "2 Th at 2.43 Å and 2 K at 2.59 Å", "F2": "1 Th at 2.29 Å and 4 K at 2.86 Å"}, "shortest_distances_of_other_pairs_Å": {"K–K": 3.79, "Th–Th": 3.82}, "lowest_mixture_of_other_formulas": [{"formula": "K7Th6F31", "space_group": "R3", "share_of_atoms": 0.638, "formation_energy_eV_per_atom": -4.071, "structure_is_from": "the Materials Project"}, {"formula": "K5ThF9", "space_group": "Cmc2_1", "share_of_atoms": 0.362, "formation_energy_eV_per_atom": -3.505, "structure_is_from": "the Materials Project"}], "energy_above_that_mixture_meV_per_atom": -28}, "measured": ["Measured: density 4910 kg/m³ (hexagonal)."], "notes_on_the_results": {"notes": ["Through its 9 F, Th shares faces with 2 Th. That count leaves out K.", "Learned potentials relaxed some other structures of this formula and put them higher, and DFT didn't calculate them, so one may still be lower. The nearest are in space groups Immm and C2/c, and are estimated to lie about 15 and 15 meV per atom higher.", "The relaxed crystal is itself among the listed phases, one from the Materials Project, and the Materials Project or the COD lists a sample in its space group.", "No moments survive from a start with parallel spins.", "The band gap is indirect, from a point near k = (0.49, 0.03, 0.36) to Γ. The least direct gap lies at Γ. Here k is in the reciprocal axes of the conventional cell."]}, "run_times": {"relaxation_and_ground_state": ["Our DFT code, r²SCAN single point, 3 runs (9 atoms): from 6 s (45 k-points) to 11 s (96 k-points, spin-polarised) on 4 vCPUs (AMD EPYC), summing to 26 s.", "Our DFT code, r²SCAN relaxation (9 atoms, 96 k-points, 5 steps): 11 s on 4 vCPUs (AMD EPYC).", "Our DFT code, r²SCAN single point with band energies, 2 runs (9 atoms, 96 k-points): 7 s (bands at 15 k-points) and 16 s (bands at 73 k-points) on 4 vCPUs (AMD EPYC).", "Our DFT code, r²SCAN+SOC single point with band energies (9 atoms, 45 k-points, bands at 11 k-points): 15 s on 4 vCPUs (AMD EPYC).", "Together these used 5.0 vCPU-minutes."]}}